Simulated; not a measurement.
{"formula": "Al5As3S3", "space_group": "Pmm2", "property": "point defect", "of": {"defect": "N on S's site", "site": ["S", "2h", 0.5, 0.3367, 0.2687]}, "method": {"name": "HSE06 supercell at one k-point, with the atoms held where r²SCAN left them after a search in PBEsol, and corrected for its size", "program": "VASP 6.6.1, with our DFT code for the band gap and the permittivities, and pydefect 0.10.1 for the correction", "known_error": "Only two deep acceptors' levels were checked, which were 0.06 and 0.13 eV deeper than measured; it binds localised holes less deeply than our study in r²SCAN, by up to 2 eV in the widest gaps."}, "notes": ["Charges from +1 to −1 were calculated, in a supercell of 55 atoms whose images lie 9.6 Å apart. There, at one mean-value k-point, away from Γ, VASP relaxed eleven defect structures with PBEsol, and then, with r²SCAN, the best at each charge that the defect held. A relaxation stops, often at its first step in the second functional, once it is predicted to gain under 4 meV more in the first or 8 meV in the second, and that gain is counted. One that runs out of steps may have up to 50 meV left. The size correction (after Kumagai and Oba) uses a static permittivity of 8.0 to 9.6 by axis. Of two sites it is on the one that is lowest at a charge of −1, by 1.41 eV in PBEsol. Its other charges were started only there, and on another site its levels may differ.", "Only the nearest neighbours are listed, so longer bonds may be left out.", "The remaining notes are on the crystal's structure and ground state.", "The gap in r²SCAN is typically 20 to 30% too narrow, by our tests."], "caution": "Some of these results are doubtful; see the notes after them.", "structure": {"cell": {"a": 3.878, "b": 11.617, "c": 5.583}, "sites": [["Al", "1a", 0, 0, 0], ["Al", "2g", 0, 0.3462, 0.0311], ["Al", "2h", 0.5, 0.1755, 0.5045], ["As", "1c", 0.5, 0, 0.2621], ["As", "2g", 0, 0.178, 0.7641], ["S", "1b", 0, 0.5, 0.8066], ["S", "2h", 0.5, 0.3367, 0.2687]], "relaxed_in": "r²SCAN", "starting_structure": "a calculated one, made by putting other elements into a structure from the Materials Project or the Crystallography Open Database and relaxing it with the learned potential PET-OMat"}, "values": {"host_band_gap_eV": 2.31, "stable_charges": [0, -1], "further_charges_may_be_stable": true, "transition_levels": [{"charges": "0/-1", "above_valence_band_eV": null, "below_conduction_band_eV": null}]}, "ground_state": {"method": "r²SCAN", "program": "our DFT code", "energy_above_hull_meV_per_atom": 25, "magnetic_order": "none"}, "notes_on_the_results": {"notes": ["VASP then ran HSE06 on two of the defect's structures and on the perfect cell, with the atoms held. Those are the states that were stable in r²SCAN or might become so, and the hybrid hasn't tested any other charge. The valence-band top is the perfect cell's highest level, moved by r²SCAN's step from its k-point to the true top, and the gap of 2.3 eV is HSE06's by our DFT code.", "As the Fermi level rises through the gap, the defect's charge goes from 0 to −1. (0/−1) isn't settled: at a charge of 0, the study in r²SCAN, with self-interaction taken out, traps its hole, and the hybrid binds it less than that study does, and by under 0.6 eV if at all, on a structure from that study. It isn't known whether the defect can turn positive.", "Counting from the valence-band top, the study from r²SCAN's energies, in the same gap, has (0/−1) at 0.64 eV. That study's energy at a charge of 0 isn't plain r²SCAN's, whose self-interaction tends to spread a carrier. The trapped hole's energy is taken from its orbital, as calculated in the same structure without that carrier.", "At a charge of −1, it has 3 Al at 1.84 Å, where S had 3 Al at 2.29 to 2.35 Å, and lies 0.5 Å off the site.", "With self-interaction taken out, the study in r²SCAN traps a hole 0.64 eV from the valence-band top, at a charge of 0. Methods can differ by half an eV or more on such a carrier, even on one structure.", "These further numbers aren't settled. A state at a charge of 0 isn't counted, since a carrier is bound less than in r²SCAN with its self-interaction taken out. If it is counted, then by HSE06's own states, at 0 and −1, (0/−1) lies 0.21 eV above the valence-band top.", "No starting structure put a second hole into the first one's distortion, so a state with two may lie lower than any here, which would deepen its level or add one."]}, "run_times": {"this_property": ["Our DFT code, r²SCAN single point (11 atoms, 32 k-points): 7 s on 4 vCPUs (AMD EPYC).", "Our DFT code, HSE06 single point with band energies (11 atoms, 32 k-points, bands at 4 k-points): 83 s on 16 vCPUs (AMD EPYC).", "Our DFT code, r²SCAN single point with band energies (11 atoms, 72 k-points, bands at 4 k-points): 14 s on 4 vCPUs (AMD EPYC).", "Our DFT code, r²SCAN DFPT Γ-point phonons, permittivity and Born charges with their ground state (11 atoms, 64 k-points, further k-points of its own for the field's response): 47 s on 16 vCPUs (AMD EPYC).", "pydefect, finite-size charge corrections, 16 runs: 2 to 4 s each on 4 vCPUs, summing to 39 s.", "Its runs, timed or not, include those on the perfect crystal, and the semilocal search for the defect's structures."]}}